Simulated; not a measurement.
{"formula": "C17H10AgF5N4O2", "space_group": "P-1", "property": "point defect", "of": {"defect": "N vacancy", "site": ["N", "2i", 0.3246, 0.8751, 0.516]}, "method": {"name": "r²SCAN+rVV10 supercell at one k-point, searched from several starting structures in PBEsol, corrected for its size, and set against HSE06's band edges", "program": "VASP 6.6.1, with our DFT code for the band edges and the permittivity, our DFT code for the search for higher spins, and pydefect 0.10.1 for the correction", "known_error": "Seven anion vacancies' levels were 0.6 eV from measured ones on average; formation energies were 0.5 eV off for Schottky and Frenkel pairs, nearly all in halides, and a like calculation of neutral oxygen vacancies was 0.8 eV off."}, "notes": ["Charges from +3 to −1 were calculated, in a supercell of 156 atoms whose images lie 10.8 Å apart. There, at one mean-value k-point, away from Γ, VASP relaxed 18 defect structures with PBEsol, and then, with r²SCAN+rVV10, the best at each charge that the defect held. A relaxation stops, often at its first step in the second functional, once it is predicted to gain under 4 meV more in the first or 8 meV in the second, and that gain is counted. One that runs out of steps may have up to 50 meV left. The size correction (after Kumagai and Oba) uses a static permittivity of 3.1 to 4.7 by axis. Of the four sites that N has, only three were calculated.", "The remaining notes are on the crystal's structure and ground state.", "r²SCAN+rVV10 puts Cu's and Ag's filled d levels too high, so such a compound's gap is typically 0.6 to 1.1 eV too narrow, and can close."], "caution": "Some of these results are doubtful; see the notes after them.", "values": {"host_band_gap_eV": 2.82, "stable_charges": null, "transition_levels": [{"charges": "+1/0", "above_valence_band_eV": null, "below_conduction_band_eV": null}, {"charges": "0/-1", "above_valence_band_eV": null, "below_conduction_band_eV": null}], "formation_energy_with_fermi_level_at_valence_band_top_eV": {"+1": null, "0": null, "-1": 2.73}, "formation_energy_with_fermi_level_in_mid_gap_eV": null, "growth_for_these_energies": {"chemical_potentials_from_elements_at_0_K_eV": {"N": 0.0}, "in_equilibrium_with": ["the phases into which the crystal would decompose, in its place"]}, "unpaired_electrons": {"+1": null, "0": 1, "-1": 0}}, "structure": {"cell": {"a": 5.419, "b": 10.325, "c": 14.999, "alpha": 73.44, "beta": 87.53, "gamma": 83.77}, "sites": [["Ag", "2i", 0.1696, 0.0417, 0.3881], ["C", "2i", 0.0252, 0.3615, 0.0094], ["C", "2i", 0.0862, 0.3774, 0.5635], ["C", "2i", 0.1164, 0.5436, 0.4143], ["C", "2i", 0.1485, 0.586, 0.9347], ["C", "2i", 0.1706, 0.446, 0.9452], ["C", "2i", 0.1985, 0.6913, 0.6297], ["C", "2i", 0.2061, 0.4204, 0.4769], ["C", "2i", 0.2249, 0.811, 0.8236], ["C", "2i", 0.2452, 0.7846, 0.1863], ["C", "2i", 0.2658, 0.8386, 0.2726], ["C", "2i", 0.3011, 0.6755, 0.8659], ["C", "2i", 0.3329, 0.884, 0.0961], ["C", "2i", 0.3813, 0.8855, 0.7575], ["C", "2i", 0.4024, 0.6062, 0.6146], ["C", "2i", 0.4236, 0.3395, 0.4525], ["C", "2i", 0.4633, 0.3718, 0.1621], ["C", "2i", 0.4715, 0.2004, 0.498], ["O", "2i", 0.08, 0.9152, 0.2852], ["O", "2i", 0.4632, 0.8029, 0.3149], ["N", "2i", 0.1585, 0.8212, 0.5805], ["N", "2i", 0.3246, 0.8751, 0.516], ["N", "2i", 0.3231, 0.298, 0.2274], ["N", "2i", 0.4028, 0.1686, 0.2685], ["H", "2i", 0.044, 0.2542, 0.0147], ["H", "2i", 0.0468, 0.8599, 0.8379], ["H", "2i", 0.0566, 0.6565, 0.6818], ["H", "2i", 0.157, 0.2856, 0.6151], ["H", "2i", 0.2029, 0.5757, 0.3463], ["H", "2i", 0.298, 0.4028, 0.9012], ["H", "2i", 0.3311, 0.9921, 0.7233], ["H", "2i", 0.3444, 0.1475, 0.5498], ["H", "2i", 0.3818, 0.4746, 0.1303], ["H", "2i", 0.4188, 0.4997, 0.6534], ["F", "2i", 0.0109, 0.7606, 0.173], ["F", "2i", 0.1768, 0.9978, 0.0734], ["F", "2i", 0.3426, 0.8285, 0.0251], ["F", "2i", 0.3918, 0.665, 0.1962], ["F", "2i", 0.4409, 0.0831, 0.8937]], "relaxed_in": "r²SCAN+rVV10", "starting_structure": "a measured one from the Crystallography Open Database"}, "ground_state": {"method": "r²SCAN+rVV10", "program": "our DFT code", "energy_above_hull_meV_per_atom": 345, "magnetic_order": "none"}, "notes_on_the_results": {"notes": ["Aligned by the mean electrostatic potential, HSE06's valence-band top lies 0.79 eV below r²SCAN+rVV10's, and its conduction-band bottom 0.37 eV above r²SCAN+rVV10's, whose gap is 1.66 eV with the supercell's settings. Unless it is said below, a deep level stays put while those edges move, so its depth changes by that edge's shift.", "At a charge of +1, one H atom nearby moves 1.6 Å towards the site, and then has 1 C at 1.09 Å, and one C and one N have formed a bond of 1.40 Å. At a charge of 0, with one unpaired electron and 58% of the atoms' spin on three C and one Ag, one H atom nearby moves 1.5 Å towards the site, and then has 1 C at 1.09 Å, and one C and one N have formed a bond of 1.36 Å. At a charge of −1, one H atom nearby moves 1.4 Å towards the site, and then has 1 C at 1.09 Å, and one C and one N have formed a bond of 1.36 Å.", "By these energies the crystal can't form from F₂, H₂, N₂ and O₂ at 1000 K and 1 bar (−1.09 eV for F, −0.71 eV for H, −1.03 eV for N and −1.10 eV for O), so, of the growths that its competing phases allow, the one that needs the least of those gases is taken, whether or not it is the best. These energies put the crystal 342 meV per atom above its competing phases of other formulas, so it is taken as level with them, which narrows the chemical potentials' range or fixes them.", "Where a closed shell's last filled and first empty orbitals lay close in energy and were at least partly localised, our DFT code relaxed it in r²SCAN+rVV10 both without spin and as a triplet. For the charge of +1, where they lay 0.18 eV apart, the triplet lies 0.91 eV higher than the closed shell once the spread carriers have moved with the band edges (0.12 eV higher before). So the spin at +1 is unsure in r²SCAN+rVV10. No state with opposed spins and no net moment was sought.", "The following capture's numbers are only for information, and aren't settled, since the energy of one of its two charges isn't. At a charge of −1 the defect can capture a hole from the valence-band top, which frees 1.93 eV. The atoms then move, by 4.5 amu^½ Å in mass-weighted distance, and give 0.33 eV to phonons, so the emission peaks at 1.60 eV. Of that relaxation, 0.11 eV is the correction for the cell's size, mostly for the ions' polarisation beyond it. The motion and its forces are only those within the cell. By the forces that set off that motion, the phonons' mean energy is 98 meV. That makes the band 0.42 eV wide at half its height in the cold, and 0.43 eV at 300 K. The classical barrier to capture and the Huang–Rhys factor are too sensitive to the small forces that were left on the initial structure to be given. Any error in HSE06's gap passes into these energies. Stiff modes rule the phonons' mean energy, and far softer ones the atoms' motion, so a Huang–Rhys factor made from that energy couldn't be trusted. The hole is taken from its band's edge, though by this method it first traps itself in this crystal, by 0.45 eV, which would lower the zero-phonon line by as much. In our tests in GaN, this method's emission peaks were 0.15 to 0.9 eV too low.", "It didn't settle on every site, so a lower one may have been missed.", "This method gives each carrier all of its band edge's move from r²SCAN to HSE06, or none of it, though a carrier may really take a part. Carriers that several atoms near the defect share are given none, which may leave the calculated state too low at a charge of +1 and 0. So the energy at a charge of +1 or 0 turns on that, and isn't settled. That leaves the list of stable charges, the formation energy in mid-gap and the levels (+1/0) and (0/−1) unsettled.", "These numbers aren't settled, and are only for information. The charges that came out stable are +1, 0 and −1. With the Fermi level at the valence-band top, the formation energy came out at 0.30 eV at a charge of +1 and 0.80 eV at 0. Counted from the valence-band top, the runs put the level (+1/0) at 0.50 eV and the level (0/−1) at 1.93 eV. In mid-gap the formation energy came out at 0.80 eV.", "With the Fermi level less than 0.10 eV below the conduction-band bottom its energy is below zero, so it would form until it had pushed the Fermi level back. No growth is in equilibrium with so unstable a crystal. Its own atoms' chemical potentials are on average 0.34 eV higher than those that are used, and one element's may be many times that, which would shift the formation energies, but not the levels.", "By this method, the last hole at a charge of +1 is bound hardly more deeply, if at all, than one that traps itself in the perfect crystal, which gains 0.45 eV with its self-interaction avoided. So it may belong or pass to the host, and that charge may not be stable. Only the nearest neighbours are listed, so longer bonds may be left out. HSE06 often makes so wide a gap too narrow, by a few tenths of an eV or, in the widest, by over 2 eV, so levels may lie further from one edge or both than is given, and one just inside the true gap may be missed. The edges' error also passes into the formation energies of charged states, and of those with a shallow or localised carrier.", "The remaining notes are on the crystal's structure and ground state.", "Its volume ends 7% smaller than in the measured structure from which it began. The calculation leaves out thermal and zero-point expansion."]}, "run_times": {"this_property": ["Our DFT code, r²SCAN single point, 2 runs (78 atoms): 12 s (18 k-points) and 31 s (60 k-points) on 16 vCPUs (AMD EPYC).", "Our DFT code, r²SCAN single point with band energies, 3 runs (78 atoms): from 19 s (30 k-points, bands at 4 k-points) to 37 s (18 k-points, bands at 57 k-points) on 16 vCPUs, summing to 84 s.", "Our DFT code, HSE06 single point (78 atoms, 8 k-points): 3.4 min on 32 vCPUs (Intel Xeon).", "Our DFT code, r²SCAN DFPT Γ-point phonons, permittivity and Born charges with their ground state (78 atoms, 24 k-points, further k-points of its own for the field's response): 9.3 min on 16 vCPUs (AMD EPYC).", "pydefect, finite-size charge corrections, 17 runs: 2 to 5 s each on 4 vCPUs, summing to 48 s.", "Our DFT code, r²SCAN+rVV10 relaxation of a supercell's atoms, to compare its spins (155 atoms, 1 k-point, 4 steps): 2.5 min on 4 vCPUs (Intel Xeon).", "Our DFT code, r²SCAN+rVV10 relaxation of a supercell's atoms, to compare its spins (155 atoms, 1 k-point, spin-polarised, 10 steps): 8.7 min on 16 vCPUs (Intel Xeon).", "Its runs, timed or not, include those on the perfect crystal, and any on an element, but not those behind its hull of competing phases."]}}